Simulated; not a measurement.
{"formula": "Bi2Ti2O7", "space_group": "C2/m", "property": "surface energy and band edges", "of": {"face": "(0 0 1)", "termination": "half a plane of Bi, with O at 1.18 Å beneath it as cut"}, "method": {"name": "r²SCAN on a slab", "program": "dft"}, "notes": ["The cut leaves half of one plane on each side, and a face that ends in a whole plane can have very different values.", "The cut breaks 19.3 Bi–O (2.23 to 2.53 Å) bonds per nm², for the two new faces together.", "The slab is bare and stoichiometric. A learned potential (PET-OMat) chose its cut and starting positions, from which r²SCAN relaxed it.", "The values leave out spin–orbit coupling.", "The remaining notes are on the crystal's structure and ground state.", "With spin–orbit coupling a gap in r²SCAN is usually too narrow, so it needn't be nearer the real one than the gap without."], "caution": "Some of these results are doubtful; see the notes after them.", "structure": {"cell": {"a": 7.598, "b": 8.203, "c": 5.18, "beta": 96.2}, "sites": [["Bi", "4g", 0, 0.2845, 0], ["Ti", "4i", 0.2391, 0, 0.4594], ["O", "2c", 0, 0, 0.5], ["O", "4i", 0.3922, 0, 0.7719], ["O", "8j", 0.2254, 0.3279, 0.7408]], "relaxed_in": "r²SCAN", "starting_structure": "a calculated one from the Alexandria database", "slab": {"atoms": 33, "thickness_A": 15.4, "surface_cell": {"a": 5.59, "b": 5.59, "gamma": 94.4}}}, "values": {"surface_energy_J_per_m2": null, "ionisation_energy_eV": null, "electron_affinity_eV": null}, "ground_state": {"method": "r²SCAN", "program": "dft", "energy_above_hull_meV_per_atom": 47, "magnetic_order": "none"}, "notes_on_the_results": {"notes": ["More than 3.5 Å below the face, neighbouring atoms move 0.5 Å against each other as the slab relaxes, so it may no longer be a piece of this crystal. So its figures are unreliable, and none is given as a value.", "The remaining notes are on the crystal's structure and ground state.", "Another structure of this formula, one from the Materials Project in space group Pna2_1, lies 29 meV per atom below the crystal.", "Without spin–orbit coupling, a wide gap in r²SCAN of an oxide of Bi is typically within about 10% of the measured edge of absorption."], "on_the_method": {"known_error": "None applies, since it gives no value."}}, "run_times": {"this_property": ["The learned potential PET-OMat, first guess at the structure, which DFT may not use (11 atoms): 10 s on 4 vCPUs (Intel Xeon).", "The learned potential PET-OMat, screening and relaxations of candidate slabs, 3 runs (at most 128 atoms): from 70 s (1 face) to 11 min (13 faces) on 16 vCPUs (AMD EPYC), summing to 14 min.", "r²SCAN relaxation in a fixed cell, 4 runs (cell with vacuum): from 22 s (33 atoms, 12 k-points, 6 steps) to 27 s (55 atoms, 12 k-points, 5 steps) on 16 vCPUs (AMD EPYC), summing to 96 s.", "r²SCAN single point, 6 runs: from 8 s (11 atoms, 80 k-points) to 66 s (33 atoms, 6 k-points, cell with vacuum) on 4 vCPUs, summing to 2.7 min.", "r²SCAN single point, 2 runs (cell with vacuum): 14 s (55 atoms, 12 k-points) and 16 s (33 atoms, 16 k-points) on 16 vCPUs (AMD EPYC).", "r²SCAN single point with band energies (55 atoms, 12 k-points, bands at 29 k-points, cell with vacuum): 43 s on 16 vCPUs (AMD EPYC).", "r²SCAN single point with band energies, 2 runs (11 atoms, bands at 1 k-point): 8 s (36 k-points) and 8 s (54 k-points) on 4 vCPUs (AMD EPYC).", "HSE06 single point with band energies (11 atoms, 36 k-points, bands at 4 k-points): 13 s on 16 vCPUs (AMD EPYC).", "HSE06 single point (33 atoms, 6 k-points, cell with vacuum): 4.0 min on 16 vCPUs (AMD EPYC).", "Together these used 5.7 vCPU-hours.", "These runs were for 3 cuts of its faces together."]}}